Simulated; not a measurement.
{"title": "The resistivity that dilute Ir adds to Ag", "method": "Plane-wave PAW DFT in our DFT code, at 570 eV with a Fermi–Dirac smearing of 0.1 eV. In a small cell of 64 sites, r²SCAN relaxed each defect from one or more shaken starts with no symmetry, and the lowest end was searched for lower electronic and magnetic states in each functional but LAK, which is run without spin, and only where r²SCAN finds no moment. A moment that gains under 0.01 eV is dropped. That form, and up to two within 0.2 eV of it, were then relaxed with their symmetry held in a large cell of 216 sites at the crystal's own lattice, which chose between them. The resistivity is that of a lone defect in the infinite metal, to all orders in the large cell's self-consistent potential (on 4×4×4 k-points), and is averaged over its equivalent sites and orientations. One at.% is one defect for each 100 of the crystal's atoms. PBEsol, RPBE and LAK take the same structure, scaled to their own volume of the crystal. It's the cold, dilute limit, with no phonons, clusters or Kondo effect, and with no spin–orbit coupling unless that is named.", "our tests": "In our r²SCAN tests on about ten symmetric defects in six good metals, a denser mesh or a smearing of 0.04 eV changed the resistivity by at most 2%, and a cell of half the size by at most 4% (or 5% for one very weak scatterer). On 28 impurities' places, about twice as many fresh starts of the same kinds found nothing lower by more than about 0.01 eV, but other kinds of start often did. The functionals' spread is no bound on the error. Where H, B, C, N, O, F, P, S, Cl or Ar stands for a host atom, it was also searched from farther off that site. That found a lower form or pair at about one site in five, as their records say. Other guests had that search only in a few roomy hosts. About 600 of the searched sites also had a wider search in VASP, which led to a still lower form or pair at about 4% of them, so some of the rest probably have one too.", "lab check": "This method passed its lab check on elemental metals. The main method differed from the measured residual resistivities of 67 solutes and vacancies, in 12 elemental metals, by 30% on average, where our limit for passing is 35%. The 6 vacancies were off by a factor of 1.6 on average (5 too high), and the 12 solutes in cobalt by a factor of 1.6 on average (11 too low). The worst was a magnetic solute, too low by a factor of 4.9 in r²SCAN, but within a quarter in three other functionals. The main method differed from 6 less certain values, among them Ru's only two, by a factor of 2.3 on average. We found no measurement for Rh, Ir or a compound.", "host": {"formula": "Ag", "structure": "fcc", "space group": "Fm-3m (225)", "a, b and c in r²SCAN, Å": [4.105, 4.105, 4.105]}, "defects": [{"defect": "Ir on the Ag site", "the added resistivity in the dilute limit, in µΩ·cm per at.%, as a mean over directions": {"r²SCAN": 4.16, "PBEsol": 4.37, "RPBE": 4.2, "LAK": 3.86}, "the methods' range, as % of their mean": 12, "that resistivity from the small cell, in r²SCAN": {"relaxed": 3.96, "with the host's atoms left on their sites": 4.0, "relaxed, with spin–orbit coupling": 4.7}, "the relaxed defect, in r²SCAN": {"nearest atoms' distances from it, Å (and those of their sites in the perfect crystal)": ["12 Ag at 2.86 (2.90)"], "largest move of a host atom, Å": 0.04, "swelling of the crystal at a fixed number of sites, Å³, from the stress": -4.5, "Bader charge, e": -0.46}, "search": {"starts": 1}, "doubts": ["Some of these results are doubtful; see the notes after them."], "notes_on_the_results": {"doubts": ["Spin–orbit coupling, which these values lack, raises the small cell's by 19%."]}}], "series": ["The resistivity of Ir in place of an atom in conductors for wiring", "The resistivity of foreign atoms on the Ag site of Ag"], "structures, in r²SCAN": {"crystal": {"primitive vectors, Å": [[0.0, 2.0523, 2.0523], [2.0523, 0.0, 2.0523], [2.0523, 2.0523, 0.0]], "atoms, Å": ["Ag 0 0 0"], "supercell, in primitive vectors": [[6, 0, 0], [0, 6, 0], [0, 0, 6]]}, "Ir on the Ag site": {"place in the crystal, Å": [0.0, 0.0, 0.0], "nearest atoms, from there": ["Ir 0 0 0", "Ag 2.026 2.026 0", "Ag -2.026 -2.026 0", "Ag 2.026 0 2.026", "Ag 0 -2.026 2.026", "Ag -2.026 0 -2.026", "Ag 0 2.026 -2.026", "Ag 0 2.026 2.026", "Ag -2.026 0 2.026", "Ag -2.026 2.026 0", "Ag 0 -2.026 -2.026", "Ag 2.026 0 -2.026", "Ag 2.026 -2.026 0", "Ag 0 0 4.118", "Ag 0 4.118 0", "Ag -4.118 0 0", "Ag 4.118 0 0", "Ag 0 -4.118 0", "Ag 0 0 -4.118"]}}, "run_times": ["r²SCAN relaxation of the perfect crystal in our DFT code (1 atoms): 7 s on 8 vCPUs (AMD EPYC).", "r²SCAN relaxations from several starts, without symmetry, in our DFT code (64 atoms): 1,500 s on 16 vCPUs (Intel Xeon).", "r²SCAN search for lower electronic states in our DFT code (64 atoms): 386 s on 16 vCPUs (AMD EPYC).", "PBEsol stresses of the perfect crystal, for its volume, in our DFT code (1 atoms): 8 s on 8 vCPUs (AMD EPYC).", "PBEsol search for lower electronic states in our DFT code (64 atoms): 190 s on 16 vCPUs (Intel Xeon 6975P-C).", "RPBE stresses of the perfect crystal, for its volume, in our DFT code (1 atoms): 8 s on 8 vCPUs (AMD EPYC).", "RPBE search for lower electronic states in our DFT code (64 atoms): 387 s on 16 vCPUs (Intel Xeon).", "r²SCAN relaxation in our DFT code (216 atoms): 302 s on 16 vCPUs (AMD EPYC 9755).", "r²SCAN residual resistivity in our DFT code, in which at least one calculation stopped for want of memory: 761 s on 16 vCPUs (Intel Xeon 6975P-C).", "r²SCAN residual resistivity in our DFT code (216 atoms): 34 s on one H100.", "PBEsol residual resistivity in our DFT code, in which at least one calculation stopped for want of memory: 250 s on 16 vCPUs (AMD EPYC).", "PBEsol residual resistivity in our DFT code (216 atoms): 24 s on one H100.", "RPBE residual resistivity in our DFT code, in which at least one calculation stopped for want of memory: 312 s on 16 vCPUs (Intel Xeon).", "RPBE residual resistivity in our DFT code (216 atoms): 27 s on one H100.", "LAK stresses of the perfect crystal, for its volume, in our DFT code (1 atoms): 7 s on 8 vCPUs (AMD EPYC).", "LAK residual resistivity in our DFT code, in which at least one calculation stopped for want of memory: 375 s on 16 vCPUs (Intel Xeon 6975P-C).", "LAK residual resistivity in our DFT code (216 atoms): 31 s on one H100.", "r²SCAN residual resistivity in our DFT code, 2 runs (64 atoms): 54 to 74 s each on 16 vCPUs (Intel Xeon, Intel Xeon 6975P-C).", "r²SCAN+SOC residual resistivity in our DFT code (64 atoms): 509 s on 16 vCPUs (AMD EPYC 9755).", "r²SCAN single point on the perfect supercell in our DFT code, 2 runs (64 to 216 atoms): 25 to 53 s each on 16 vCPUs (AMD EPYC, Intel Xeon).", "PBEsol single point on the perfect supercell in our DFT code (216 atoms): 50 s on 16 vCPUs (AMD EPYC).", "RPBE single point on the perfect supercell in our DFT code (216 atoms): 50 s on 16 vCPUs (AMD EPYC).", "r²SCAN stresses of the perfect crystal, for its volume, in our DFT code (1 atoms): 6 s on 8 vCPUs (AMD EPYC)."]}